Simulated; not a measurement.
{"formula": "CeS2I2", "space_group": "P-1", "property": "effective masses", "method": {"name": "r²SCAN+rVV10 without spin–orbit coupling or phonons, as the bare bands' conductivity masses, averaged over each edge's carriers at 300 K", "program": "The DFT code and BoltzTraP2 26.3.1"}, "notes": ["A carrier's mass is the harmonic mean over directions.", "The distance to the next band is the least at one k-point, among the states within 0.1 eV of the edge.", "A density-of-states mass gives the effective density of states at 300 K, and can lie under the conductivity mass where a band isn't parabolic.", "Spin–orbit coupling on its heavy atoms can change the masses markedly.", "Values are capped at 50 mₑ. A heavier mass is only rough, and the interpolation's noise can make it far too light.", "Coordinates of k are in the reciprocal axes of the conventional cell.", "The remaining notes are on the crystal's structure and ground state.", "r²SCAN leaves the 4f electron of trivalent Ce at the Fermi level, which can make an insulator a metal. A partly filled 4f shell has several states in r²SCAN, and a calculation can end in one that is up to 0.1 eV per atom above the lowest."], "caution": "Some of these results are doubtful; see the notes after them.", "values": {"electron_mass_mₑ": "over 50", "electron_masses_by_direction_mₑ": {"at 5° from [110]": "over 50", "at 23° from [1−10]": "over 50", "at 21° from [01−1]": "over 50"}, "electron_mass_within_layers_mₑ": "over 50", "electron_density_of_states_mass_mₑ": 27, "effective_density_of_conduction_states_at_300_K_per_cm3": 3.4e+21, "conduction_bottom_at": "zone-boundary point k = (0.5, 0.5, 0)", "distance_to_the_next_conduction_band_eV": 0.09, "hole_mass_mₑ": 4.2, "hole_masses_by_direction_mₑ": {"at 6° from [1−1−1]": 2.1, "at 11° from [1−11]": 4.9, "at 13° from [11−1]": 34}, "hole_mass_within_layers_mₑ": 4.8, "hole_density_of_states_mass_mₑ": 5.6, "effective_density_of_valence_states_at_300_K_per_cm3": 3.3e+20, "valence_top_at": "zone-boundary point k = (0.5, 0, 0.5)", "distance_to_the_next_valence_band_eV": 0.26}, "structure": {"cell": {"a": 7.541, "b": 7.575, "c": 8.029, "alpha": 65.99, "beta": 61.47, "gamma": 60.29}, "sites": [["Ce", "2i", 0.1448, 0.1421, 0.0018], ["S", "2i", 0.1424, 0.0468, 0.7033], ["S", "2i", 0.293, 0.7849, 0.8762], ["I", "2i", 0.0421, 0.4172, 0.2621], ["I", "2i", 0.4193, 0.7927, 0.2675]], "relaxed_in": "r²SCAN+rVV10", "starting_structure": "a calculated one from the Alexandria database"}, "ground_state": {"method": "r²SCAN+rVV10", "program": "dft", "energy_above_hull_meV_per_atom": 12, "magnetic_order": "none"}, "notes_on_the_results": {"notes": ["Electrons, whose edge lies at the zone-boundary point k = (0.5, 0.5, 0): 83 mₑ at 5° from [110], 200 at 23° from [1−10] and 480 at 21° from [01−1], with a harmonic mean of 160. Within the layers the mass runs from 84 mₑ at 3° from [110] to 220 at 3° from [1−10], with a harmonic mean of 120. Their density-of-states mass, with all bands and valleys, is 26.6 mₑ. At the edge's own wavevector, the next band lies 0.11 eV higher. Among the states within 0.1 eV of the edge, that vertical distance falls to about 0.09 eV.", "HSE06 puts the conduction bottom near k = (0.6, 0.25, 0.43), so the electrons' masses may differ from these.", "The gap of these bands, 0.77 eV, is well under HSE06's with spin–orbit coupling, 1.57, so their edges may be other states than the real ones, or have other shapes.", "The conduction band may be cerium's 4f, which r²SCAN misplaces.", "The remaining notes are on the crystal's structure and ground state.", "At its size, the gap in r²SCAN+rVV10 is typically 20 to 40% too narrow, by our tests, and can be under half the real one.", "Its Ce comes out tetravalent, with no moment, which is doubtful in a compound without N, O, F or Cl: in our tests Ce was trivalent in all 30 such compounds that had a gap and a measured structure, though most of their formulas ask for that. So the real crystal, if it exists, may have moments on Ce, and then a narrower gap or none, whatever the method's usual error."], "on_the_method": {"known_error": "We have no test on bands as narrow as its electrons' and holes', whose masses depend strongly on the functional, and whose real carriers often hop as small polarons."}}, "run_times": {"this_property": ["r²SCAN+rVV10 single point with band energies, 6 runs (10 atoms, 4×4×4 k-mesh): from 5 s (bands at 1 k-point) to 15 s (bands at 320 k-points) on 16 vCPUs (AMD EPYC), summing to 59 s.", "BoltzTraP2, band interpolation and Boltzmann transport (10 atoms, 16 bands, 359 irreducible k-points): 10 s on 4 vCPUs (Intel Xeon).", "Together these used 16 vCPU-minutes."]}}